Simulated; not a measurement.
{"formula": "Pb5(PO4)3Br", "space_group": "P6_3/m", "property": "band gap", "method": {"name": "HSE06, without phonons or spin–orbit coupling, but for the values that name the coupling", "program": "dft", "known_error": "In our tests on ten halides of Tl or Pb, HSE06 without spin–orbit coupling missed the measured gap by 0.3 eV on average, either way."}, "notes": ["HSE06's band edges were sought on its k-mesh, at points where the ground state's bands lie at or near their edges, and where its own levels pointed to a narrower gap. So a place that symmetry doesn't fix is usually taken from those bands, and is only rough.", "The change that spin–orbit coupling makes to the gap is from HSE06 made self-consistent with it.", "HSE06's band edges weren't searched for again with the coupling, so its gap with that may really be narrower.", "In our tests on five halides of Tl or Pb, HSE06's gap with the coupling was 0.4 to 1.0 eV narrower than the measured one.", "Coordinates of k are in the reciprocal axes of the conventional cell."], "caution": "The crystal's structure or ground state is in some doubt; see the notes after the results.", "structure": {"cell": {"a": 10.145, "c": 7.323}, "sites": [["Pb", "4f", "1/3", "2/3", 0.0063], ["Pb", "6h", 0.265, 0.0129, 0.25], ["P", "6h", 0.4139, 0.3765, 0.25], ["O", "6h", 0.1345, 0.6465, 0.25], ["O", "6h", 0.5335, 0.1261, 0.25], ["O", "12i", 0.0919, 0.3643, 0.5798], ["Br", "2b", 0, 0, 0]], "relaxed_in": "r²SCAN", "starting_structure": "a calculated one from the Materials Cloud three-dimensional crystals database, as copied in the data set Massive Atomic Diversity"}, "values": {"band_gap_eV": 4.43, "gap_type": "indirect", "valence_top_at": "near k = (0, 0, 0.39)", "conduction_bottom_at": "Γ", "least_direct_gap_eV": 4.7, "least_direct_gap_at": "near k = (0, 0, 0.11)", "band_gap_with_spin_orbit_eV": 4.0, "least_direct_gap_with_spin_orbit_eV": 4.17}, "ground_state": {"method": "r²SCAN", "program": "dft", "energy_above_hull_meV_per_atom": 0, "band_gap_eV": 3.71, "band_gap_with_spin_orbit_eV": 3.28, "magnetic_order": "none"}, "notes_on_the_results": {"notes": ["The remaining notes are on the crystal's structure and ground state.", "The ground state's band edges weren't searched for again with spin–orbit coupling, so its gap with that may be too wide."]}, "run_times": {"this_property": ["HSE06 single point with band energies, 2 runs (42 atoms, 12 k-points): 50 s (bands at 2 k-points) and 56 s (bands at 6 k-points) on 16 vCPUs (AMD EPYC).", "HSE06+SOC single point with band energies (42 atoms, 12 k-points, bands at 2 k-points): 4.2 min on 32 vCPUs (AMD EPYC).", "Together these used 2.7 vCPU-hours."]}}